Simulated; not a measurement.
{"formula": "NdMnAsO", "space_group": "P4/nmm", "property": "band gap and magnetic moments under pressure", "method": {"name": "r²SCAN, from cells of slightly less and more volume with the shape and atoms relaxed, at 0 K", "program": "our DFT code", "known_error": "In our tests of r²SCAN on nine mostly stiff crystals without moments, the gap's dE/d ln V was on average 1.0 eV from the measured one and its dE/dP 7 meV per GPa, though a soft crystal's error per GPa can be many times that, and those tests say nothing of a magnet's slopes; none of those tests used our PAW files with 4f in the core."}, "notes": ["With 4f held in the core, the band edges are those of the other electrons, and the real crystal may have a 4f level between them.", "The remaining notes are on the crystal's structure and ground state.", "Nd is calculated as trivalent, with its 4f electrons held in the core, so their moment and levels are left out. Its PAW file is pslibrary's, regenerated with an added f projector that was set by agreement with VASP.", "r²SCAN can choose the wrong magnetic order, or give one to a crystal that really has none."], "caution": "Some of these results are doubtful; see the notes after them.", "values": {"gap_slope_with_pressure_meV_per_GPa": -11.2, "gap_slope_with_log_volume_eV": 0.83, "least_direct_gap_slope_with_log_volume_eV": 1.06, "log_moment_slope_with_log_volume": 0.37, "hydrostatic_bulk_modulus_GPa": 74.7}, "structure": {"origin_choice": 2, "cell": {"a": 4.066, "c": 8.962}, "sites": [["Nd", "2c", 0.25, 0.25, 0.3698], ["Mn", "2a", 0.75, 0.25, 0], ["As", "2c", 0.25, 0.25, 0.8308], ["O", "2b", 0.75, 0.25, 0.5]], "relaxed_in": "r²SCAN", "starting_structure": "a calculated one from the Materials Project"}, "ground_state": {"method": "r²SCAN", "program": "our DFT code", "energy_above_hull_meV_per_atom": 0, "band_gap_eV": 0.9, "magnetic_order_without_4f_moments": "antiferromagnetic"}, "notes_on_the_results": {"notes": ["With 2% less and more volume (steps of 0.02 in ln V), and the shape and atoms relaxed, in the same magnetic order, the pressure changes by +1.56 and −1.43 GPa, which is a bulk modulus of 74.7 GPa. Each 1% of volume changes a by 0.25% and c by 0.50%.", "The r²SCAN gap changes by −17 meV when squeezed and by +16 meV when stretched, so dE/d ln V is 0.83 eV and dE/dP is −11.2 meV per GPa.", "The least direct gap changes by −21 meV when squeezed and by +21 meV when stretched, so its dE/d ln V is 1.06 eV and its dE/dP is −14.2 meV per GPa.", "The integral of the spin density's size, which is 1.09 μB per atom, changes by −0.76% when squeezed and by +0.73% when stretched, so d ln m/d ln V is 0.37.", "A slope of under 1 eV in the volume is within the method's error, so even its sign is unsure.", "The remaining notes are on the crystal's structure and ground state.", "Without a U, the gap in r²SCAN of a compound with moments on an open d shell can be several times too narrow."]}, "run_times": {"this_property": ["Our DFT code, r²SCAN relaxation in a fixed cell, 5 runs (8 atoms, 294 k-points, spin-polarised): from 12 s (1 step) to 25 s (4 steps) on 16 vCPUs (AMD EPYC), summing to 98 s.", "Our DFT code, r²SCAN single point with band energies, 3 runs (8 atoms, 294 k-points, bands at 26 k-points, spin-polarised): 29 to 39 s each on 4 vCPUs (AMD EPYC), summing to 1.8 min.", "Together these used 33 vCPU-minutes."]}}